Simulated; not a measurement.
{"material": "Cr(110) on PbF₂(110) (fluorite structure)", "family": "metal films on oxides and halides", "design": {"metal": "Cr(110)", "substrate": "PbF2(110)"}, "interface": "Cr(110) on PbF₂(110) (fluorite structure)", "metal_structure": "bcc", "model": "A clean film on a clean face, at 0 K. It is strained to a common cell with at least six of its atoms to a layer, and never to a smaller one or a multiple of that, even where the two lattices match, so it usually meets the face at many different sites. The work of adhesion is the work to part them, or twice the metal's surface energy if that is less. The contact angle follows from it by the Young–Dupré equation.", "method": "r²SCAN+rVV10 with PAW at 450 eV, in our DFT code. The learned potential PET-MAD searched for the face's reconstruction and the film's placing, and DFT relaxed the lowest that it found, with the ceramic's lower half held and the film's outer layers rigid. There is no dipole correction. Each material's crystal and surface energy, and an insulator's band edges, were calculated once beforehand, and aren't among this design's timed runs.", "check_against_measurements": {"summary": "The work of adhesion was compared with published wetting, mostly read at second hand (Harding 1970, Ogino 1973, Li 1992, Gladkikh 2015, and others). Nearly all is of liquid drops, whose works were divided by 0.78, the median ratio of the liquids' measured tensions to the calculated surface energies. On 46 pairs, changes were 0.73 J/m² off, against 0.84 for predicting none, but changes of substrate alone were no better than predicting none, and Fe, Co and Ni on silica came out about 1 J/m² too low. So the least change is supported only for a change of metal. A single contact angle, fitted to all pairs, does better, at 0.60. Pairs that reacted in the laboratory were left out, though some are allowed here, such as Ti on MgO. The angle was not scored, and the height and the barrier are unchecked. Three pairs that were found later, on Y₂O₃ and BaTiO₃, were missed by 0.4 to 0.6 J/m², and leave those figures nearly as they are. Only 16 of the listed crystals were compared, so the rest are unchecked, as are films of Sb, Bi and compounds.", "properties": {"work of adhesion": {"bar": "missed, with an error in a change of 0.73 J/m² where at most 0.45 was allowed, and 73% of signs right where 80% were needed", "least_change_taken_as_resolved": "0.8 J/m²"}}, "failed": {"a work of adhesion's change between two substrates": "an error in a change of 0.68 J/m², against a bar of 0.45 and 0.60 for predicting no change"}}, "warnings": ["This method makes chromium far too magnetic, with 2.4 to 2.8 μB inside test films and a lattice constant of 2.945 Å in our DFT code, and 2.7 μB and 2.950 Å for the crystal in VASP, against a measured 0.62 μB and 2.884 Å (as quoted by Harris-Lee et al. 2021, arXiv:2103.02532). Held nonmagnetic, in cells of other strains, its surface energy was a quarter higher, and its work to part about 0.1 J/m² higher on three oxides and 1.0 higher on one nitride. So its values needn't be real chromium's.", "The pair was screened for reactions by a potential with no spin, which can miss this metal's.", "There is no spin–orbit coupling, which weakens the bonds of metallic bismuth, and lowers the conduction edge of a compound of lead or bismuth."], "work_of_adhesion_J_per_m2": 1.49, "work_to_part_J_per_m2": 1.49, "work_to_part_before_sides_relax_J_per_m2": 4.89, "work_to_part_by_PET_MAD_J_per_m2": 1.44, "given_back_as_sides_relax_J_per_m2": {"film": 0.14, "ceramic": 3.26}, "contact_angle_degrees": 122, "metal_surface_energy_J_per_m2": 3.13, "ceramic_surface_energy_mean_of_both_faces_J_per_m2": 0.43, "first_layer_above_highest_ceramic_atom_angstrom": 1.42, "first_layer_to_nearest_ceramic_atom": {"Cr–F": {"least_angstrom": 1.94, "mean_angstrom": 2.31, "film_atoms": 12, "film_atoms_near_the_least": 9, "near_means_within_angstrom": 0.35}, "Cr–Pb": {"least_angstrom": 2.68, "mean_angstrom": 3.25, "film_atoms": 12, "film_atoms_near_the_least": 5, "near_means_within_angstrom": 0.35}}, "in_the_top_angstrom_of_a_cell_of_the_bare_face": "1 Pb and 2 F", "area_angstrom2": 73.6, "film_principal_strains": [0.0001, 0.0001], "angle_as_laid_between_film_shortest_in_plane_bond_and_face_shortest_repeat_degrees": 35.3, "k_mesh": [4, 3, 1], "electron_barrier_with_HSE06_edges_eV": 2.12, "ceramic_HSE06_gap_on_its_mesh_eV": 5.75, "barrier_range_over_the_middle_atoms_eV": 0.47, "barrier_definition": "The bulk's HSE06 conduction edge, lined up on the electrostatic potential at the slab's middle atoms, less the slab's r²SCAN+rVV10 Fermi level. The range is the span of those atoms' line-ups. That span is between single sites of a thin, relaxed slab, and isn't the mean's error. In 173 test designs the innermost atoms alone moved the mean by at most about 0.25 eV.", "bulk_HSE06_and_r2SCAN_edges_seconds_on_16_CPUs": 18, "crystals": ["PbF₂ is indexed in Fm-3m, with a = 5.891 Å, as DFT relaxed it. It started from the Crystallography Open Database's entry 9014557, which PET-MAD relaxed first."], "structure_relaxed_by_PET_MAD": {"cell_angstrom": [[4.165, 5.891, 0.0], [-8.331, 5.891, 0.0], [0.0, 0.0, 25.348]], "elements": ["F", "F", "F", "Pb", "Pb", "Pb", "F", "F", "F", "F", "F", "F", "Pb", "Pb", "Pb", "F", "F", "F", "F", "F", "F", "Pb", "Pb", "Pb", "F", "F", "F", "F", "F", "F", "Pb", "Pb", "Pb", "F", "F", "F", "Cr", "Cr", "Cr", "Cr", "Cr", "Cr", "Cr", "Cr", "Cr", "Cr", "Cr", "Cr", "Cr", "Cr", "Cr", "Cr", "Cr", "Cr", "Cr", "Cr", "Cr", "Cr", "Cr", "Cr", "Cr", "Cr", "Cr", "Cr", "Cr", "Cr", "Cr", "Cr", "Cr", "Cr", "Cr", "Cr", "Cr", "Cr", "Cr", "Cr", "Cr", "Cr", "Cr", "Cr", "Cr", "Cr", "Cr", "Cr"], "positions_angstrom": [[-2.083, 7.258, 5.55], [-6.249, 7.258, 5.55], [2.082, 7.258, 5.55], [-4.159, 5.89, 5.5], [-8.324, 5.89, 5.5], [0.007, 5.89, 5.5], [-6.249, 4.522, 5.549], [2.082, 4.522, 5.549], [-2.083, 4.522, 5.549], [-4.165, 10.309, 7.384], [0.0, 4.418, 7.384], [-4.165, 4.418, 7.384], [-2.083, 8.836, 7.384], [2.083, 2.945, 7.384], [-2.083, 2.945, 7.384], [-4.165, 7.363, 7.384], [0.0, 1.473, 7.384], [0.0, 7.363, 7.384], [-2.13, 7.233, 9.472], [-6.274, 7.223, 9.364], [-1.99, 1.465, 9.665], [-4.232, 6.015, 9.473], [-0.02, 0.026, 9.572], [0.058, 5.746, 9.639], [-6.264, 4.567, 9.412], [2.054, 4.576, 9.362], [-1.944, 4.45, 9.611], [-6.142, 11.684, 12.422], [0.092, 4.233, 11.94], [-5.373, 5.359, 12.347], [-1.849, 8.924, 11.374], [-4.995, 8.84, 11.627], [-2.706, 3.036, 11.47], [-2.875, 6.14, 12.394], [0.548, 0.77, 12.38], [-0.383, 6.745, 12.54], [3.913, 7.583, 13.928], [-0.464, 10.226, 13.941], [1.144, 6.58, 13.913], [-1.678, 14.395, 14.074], [-3.214, 9.303, 13.973], [2.314, 11.177, 13.882], [4.449, 9.699, 13.772], [0.395, 13.035, 13.884], [1.807, 8.927, 14.104], [3.063, 4.808, 13.907], [-2.427, 11.853, 13.864], [-0.906, 8.046, 14.013], [3.156, 9.402, 15.877], [-1.035, 12.33, 15.782], [0.342, 8.408, 15.89], [5.901, 10.407, 15.813], [-3.803, 11.365, 15.774], [1.755, 13.315, 15.794], [5.173, 7.925, 15.85], [1.064, 10.901, 15.775], [2.442, 6.92, 15.816], [-0.325, 14.801, 15.91], [-1.7, 9.915, 15.849], [3.844, 11.81, 15.766], [3.826, 7.433, 17.766], [-0.34, 10.378, 17.766], [1.049, 6.451, 17.766], [-1.728, 14.306, 17.766], [-3.116, 9.396, 17.766], [2.437, 11.36, 17.766], [4.52, 9.887, 17.766], [0.355, 12.833, 17.766], [1.743, 8.906, 17.766], [3.132, 4.978, 17.766], [-2.422, 11.851, 17.766], [-1.034, 7.924, 17.766], [3.132, 9.396, 19.848], [-1.034, 12.342, 19.848], [0.355, 8.415, 19.848], [5.908, 10.378, 19.848], [-3.811, 11.36, 19.848], [1.743, 13.324, 19.848], [5.214, 7.924, 19.848], [1.049, 10.869, 19.848], [2.438, 6.942, 19.848], [-0.339, 14.796, 19.848], [-1.728, 9.887, 19.848], [3.826, 11.851, 19.848]]}, "structure_relaxed_by_DFT": {"cell_angstrom": [[4.165, 5.891, 0.0], [-8.331, 5.891, 0.0], [0.0, 0.0, 25.348]], "elements": ["F", "F", "F", "Pb", "Pb", "Pb", "F", "F", "F", "F", "F", "F", "Pb", "Pb", "Pb", "F", "F", "F", "F", "F", "F", "Pb", "Pb", "Pb", "F", "F", "F", "F", "F", "F", "Pb", "Pb", "Pb", "F", "F", "F", "Cr", "Cr", "Cr", "Cr", "Cr", "Cr", "Cr", "Cr", "Cr", "Cr", "Cr", "Cr", "Cr", "Cr", "Cr", "Cr", "Cr", "Cr", "Cr", "Cr", "Cr", "Cr", "Cr", "Cr", "Cr", "Cr", "Cr", "Cr", "Cr", "Cr", "Cr", "Cr", "Cr", "Cr", "Cr", "Cr", "Cr", "Cr", "Cr", "Cr", "Cr", "Cr", "Cr", "Cr", "Cr", "Cr", "Cr", "Cr"], "positions_angstrom": [[-2.083, 7.258, 5.55], [-6.249, 7.258, 5.55], [2.082, 7.258, 5.55], [-4.159, 5.89, 5.5], [-8.324, 5.89, 5.5], [0.007, 5.89, 5.5], [-6.249, 4.522, 5.549], [2.082, 4.522, 5.549], [-2.083, 4.522, 5.549], [-4.165, 10.309, 7.384], [0.0, 4.418, 7.384], [-4.165, 4.418, 7.384], [-2.083, 8.836, 7.384], [2.083, 2.945, 7.384], [-2.083, 2.945, 7.384], [-4.165, 7.363, 7.384], [0.0, 1.473, 7.384], [0.0, 7.363, 7.384], [-2.119, 7.197, 9.38], [-6.286, 7.207, 9.315], [-1.958, 1.47, 9.57], [-4.233, 6.004, 9.457], [-0.012, 0.03, 9.533], [0.075, 5.744, 9.636], [-6.251, 4.578, 9.351], [2.052, 4.581, 9.31], [-1.932, 4.468, 9.52], [-6.126, 11.712, 12.237], [0.027, 4.288, 11.747], [-5.376, 5.301, 12.166], [-1.837, 8.886, 11.213], [-4.939, 8.85, 11.475], [-2.698, 3.045, 11.327], [-2.914, 6.129, 12.194], [0.542, 0.827, 12.192], [-0.43, 6.795, 12.374], [3.838, 7.53, 13.787], [-0.369, 10.291, 13.802], [1.126, 6.548, 13.723], [-1.714, 14.325, 13.953], [-3.139, 9.368, 13.873], [2.351, 11.26, 13.702], [4.508, 9.798, 13.625], [0.363, 12.919, 13.765], [1.752, 8.915, 13.996], [3.109, 4.901, 13.758], [-2.43, 11.872, 13.65], [-1.013, 7.983, 13.9], [3.152, 9.411, 15.901], [-1.033, 12.337, 15.875], [0.354, 8.408, 15.924], [5.898, 10.395, 15.873], [-3.809, 11.369, 15.858], [1.75, 13.316, 15.892], [5.199, 7.92, 15.89], [1.049, 10.891, 15.884], [2.454, 6.926, 15.887], [-0.337, 14.804, 15.916], [-1.723, 9.914, 15.892], [3.838, 11.837, 15.858], [3.829, 7.436, 17.98], [-0.336, 10.382, 17.98], [1.052, 6.454, 17.98], [-1.725, 14.309, 17.98], [-3.113, 9.4, 17.98], [2.441, 11.363, 17.98], [4.523, 9.891, 17.98], [0.358, 12.836, 17.98], [1.746, 8.909, 17.98], [3.135, 4.982, 17.98], [-2.419, 11.854, 17.98], [-1.03, 7.927, 17.98], [3.135, 9.4, 20.062], [-1.03, 12.345, 20.062], [0.358, 8.418, 20.062], [5.912, 10.382, 20.062], [-3.807, 11.363, 20.062], [1.746, 13.327, 20.062], [5.218, 7.927, 20.062], [1.052, 10.872, 20.062], [2.441, 6.945, 20.062], [-0.336, 14.8, 20.062], [-1.725, 9.891, 20.062], [3.829, 11.854, 20.062]]}, "notes_on_the_results": {"warnings": ["The ceramic's top, from which the height is taken, is at its highest F, and 0.81 Å above the bare face's. Of the atoms in its outer 1 Å, 6 of 6 F have risen by 0.25 to 0.86 Å and 2 of 3 Pb have sunk by 0.23 to 0.34 Å. The rest have kept their heights within 0.1 Å.", "The ceramic itself would cleave for less than the work of adhesion, at 0.86 J/m².", "In every placing that PET-MAD tried, some atom left its layer, so this interface is not abrupt."]}, "run_times": ["search of a film's placings with PET-MAD (84 atoms): 128 s on 16 vCPUs (AMD EPYC).", "r²SCAN+rVV10 relaxation of a slab in our DFT code, 7 runs (36 to 84 atoms): 40 to 490 s each on 16 vCPUs (AMD EPYC).", "r²SCAN+rVV10 levels of a slab in our DFT code (84 atoms): 109 s on 16 vCPUs (AMD EPYC)."]}